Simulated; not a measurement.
{"formula": "CaBi2RuO6", "space_group": "C2", "property": "magnetic ground state among collinear orders", "method": {"name": "r²SCAN", "program": "dft", "known_error": "On insulators without a U in our tests, it told rightly whether a magnet has a net moment or is an antiferromagnet in 124 of 135, missed measured ordered moments by 0.4 μB on average, and gave an order to 9 of 22 that really have none. Its competing phases and elements may have used any of our builds. Put on one zero, their energies agreed within 0.13 meV per atom in nine of ten, but about one magnetic run in fifty ended in another state."}, "notes": ["The moments are spins alone, and a site's is that within a sphere whose radius is about 0.4 of its atom's shortest bond. That holds only a third to three quarters of a 4d or 5d ion's spin.", "A label such as O3 counts that element's sites, in the structure's order.", "The values with spin–orbit coupling rest on a further run, with no atom moved and the spins started along c. All the others leave it out.", "The magnetic orders were compared without spin–orbit coupling, which is strong on Ru, and can change which is lowest."], "caution": "Some of these results are doubtful; see the notes after them.", "structure": {"cell": {"a": 9.793, "b": 5.651, "c": 6.013, "beta": 122.76}, "sites": [["Ca", "2a", 0, 0, 0], ["Bi", "4c", 0.2404, 0.0406, 0.6971], ["Ru", "2b", 0, 0.4852, 0.5], ["O", "4c", 0.0726, 0.7205, 0.3312], ["O", "4c", 0.082, 0.2517, 0.3394], ["O", "4c", 0.2183, 0.4445, 0.8124]], "relaxed_in": "r²SCAN", "starting_structure": "a calculated one from the Alexandria database"}, "values": {"magnetic_order": "antiferromagnetic", "kind_of_order_is_decided_in_this_method": true, "net_moment_μB_per_formula_unit": 0.0, "site_moments_μB": {"Ru": [1.1, -1.1], "O3": [0.16, -0.16], "O1": [0.03, -0.03]}, "with_spin_orbit": {"sizes_of_spin_moments_μB": {"Ru": 1.09, "O": {"from": 0.0, "to": 0.16}}}, "without_it_on_the_same_k_points": {"sizes_of_spin_moments_μB": {"Ru": 1.1, "O": {"from": 0.0, "to": 0.16}}}, "list_of_orders": [{"order": "the ground state's order (spins opposed in none of the Ru–Ru pairs at 5.65 Å and all at 6.02 Å)", "energy_meV_per_magnetic_atom": -9.9}, {"order": "spins opposed in 2/3 of the Ru–Ru pairs at 5.65 Å and 2/3 at 6.02 Å", "energy_meV_per_magnetic_atom": -8.9}, {"order": "spins opposed in 2/3 of the Ru–Ru pairs at 5.65 Å and 1/3 at 6.02 Å", "energy_meV_per_magnetic_atom": -7.6}, {"order": "parallel spins", "energy_meV_per_magnetic_atom": 0}]}, "ground_state": {"method": "r²SCAN", "program": "dft", "energy_above_hull_meV_per_atom": 70}, "notes_on_the_results": {"notes": ["By their coarse meshes of k-points, the list's energies can be several meV off.", "The crystal's relaxation began in space group R3 with 10 atoms in the primitive cell, and didn't keep that symmetry.", "Spins are parallel out to 5.65 Å, and opposed in all of the Ru–Ru pairs at 6.02 Å and in all at 8.26 Å. The spins form alternating (001) layers, 5.1 Å apart.", "This is the lowest state found from 18 collinear starts. The list's distances and energies, per Ru, are from rougher runs with fewer k-points, on one structure close to the final one. With the two compared states relaxed and with the full k-points, this state lies 9.7 meV per Ru below parallel spins.", "The starting structure's symmetry leaves electrons in a partly filled degenerate level, which this order's lower symmetry splits. Parallel spins weren't found with the same distortion, so the small difference between the two may hold more than a coupling of the spins.", "Without a U, the gap in r²SCAN of a compound with moments on an open d shell can be several times too narrow."]}}